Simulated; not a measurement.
{"property": "how strain changes a hop's barrier", "host": "rock-salt MgO", "formula": "MgO", "defect": "an interstitial Cl", "symbol": "Cl_i", "method": "Plane-wave PAW DFT, in a supercell of 160 sites with one k-point away from Γ, Gaussian smearing of 0.01 eV and no symmetry, at 0 K and without vibrations, dispersion or spin–orbit coupling. The starts are the lowest form and the highest saddle of the lowest path for long-range travel that a search with elastic bands had found in r²SCAN, without strain and with an older build. r²SCAN relaxed the atoms to 0.005 eV/Å without strain, and to 0.01 at each strain of the series. The saddle, to twice those forces, came from a minimum-mode search that tested its curvature and order once but not its ends, and was mostly followed by relaxations across that mode and our own Newton steps along it. HSE06 and PBEsol each moved the atoms again, without strain. Each method has its own lattice and elastic constants, and its cutoff's middle is 570 eV in r²SCAN, 510 eV in HSE06 and 510 eV in PBEsol. Each relaxed cell was searched for lower electronic states. A strained one starts from the unstrained structure and magnetic order, so another form may come lower under strain. Dipoles come from the stress less the perfect supercell's, averaged over the defect's own symmetry. Charged formation energies have Kumagai and Oba's correction, with r²SCAN's static permittivity and its slope in the strain. Their dipoles take the band edge's own slope, in place of the program's estimated offset. A barrier is a plain difference of energies.", "known_error": "This kind missed its check against measurements. The main methods missed five measured migration volumes, all small, by 93% of their mean size on average. Only one was in a host with a gap, germanium, where r²SCAN has the right sign but over twice the size. No saddle's anisotropy was checked. A migration volume can depend on the supercell's size, mostly in oxides and Ge. In r²SCAN a larger supercell changed 13 of 77 migration volumes by over 10% and 0.5 Å³, with a median of 19% among those. Ten of them were among the 32 in oxides, and two among the five in Ge.", "definitions": "Strain and stress are positive in tension. The conventional cell's a lies along x and its b in the plane of x and y, and tensors are listed as xx, yy, zz, yz, xz and xy. The elastic dipole is minus the formation energy's slope in the strain, with the atoms' chemical potentials fixed. The relaxation volume is that energy's slope in the pressure, where 1 Å³ is 6.24 meV/GPa. It's the crystal's change of volume at a fixed number of sites. An atom's listed neighbours are only its nearest, and may leave out bonds that are over about a tenth longer. A charged defect's values depend on where its electrons go, and have the Fermi level tied to the valence band's top unless they name the conduction band. Where a strain splits either edge, dipoles and slopes take its mean. The barrier is the saddle's energy over the lowest form's, which needn't lie beside it, and leaves out the defect's formation. The migration dipole is the saddle's less the mean over the lowest form's orientations, and a positive migration volume means that pressure raises the barrier. Under biaxial strain the crystal is a film on the named plane with a free face, and under uniaxial stress a bar along the named direction with free sides, both by linear elasticity. Slopes are for the printed orientation under each equivalent plane or direction. The series takes at each sign the one that lowers the energy most, as if the defect could turn, and does so for the form and the saddle separately, so it gives the easiest copy of this hop, which needn't be enough for long-range travel. The barrier's slopes hold only while a strain splits the lowest form's orientations by less than kT.", "notes": ["In its lowest form the added Cl has taken a site of O, and the lattice nearby has made room for the O that it ousted.", "This charge needn't be the stable one at a given Fermi level.", "The series changes the barrier by more than the margin at which the search met another form and another path's top. No such rival was strained, so at the larger strains this needn't be the barrier to travel."], "host_crystal": {"space_group": "Fm-3m", "a_b_c_Å": {"r²SCAN": [4.204, 4.204, 4.204], "HSE06": [4.202, 4.202, 4.202], "PBEsol": [4.215, 4.215, 4.215]}, "volume_per_atom_Å3": {"r²SCAN": 9.29, "HSE06": 9.27, "PBEsol": 9.36}, "bulk_modulus_GPa": {"r²SCAN": 167, "HSE06": 167, "PBEsol": 157}, "elastic_constants_in_r²SCAN_GPa": {"C11": 310, "C12": 95, "C44": 157}, "band_gap_eV": {"r²SCAN": 5.69, "HSE06": 6.55, "PBEsol": 4.62}, "gap_under_pressure_meV_per_GPa": {"r²SCAN": 61.2, "HSE06": 64.5, "PBEsol": 61.0}}, "lowest_form": {"charge": 1, "net_spin_μB": 0, "structure_in_r²SCAN": {"point_group_within_0.1_Å": "2", "in_words": "One Cl has 6 Mg at 2.32 to 2.36 Å, and lies on a site of O, which in the perfect crystal has 6 neighbours at a mean 2.10 Å. One O has 1 O at 1.42 Å and 3 Mg at 1.92 to 1.93 Å, and lies 0.71 Å from a site of O, which in the perfect crystal has 6 neighbours at a mean 2.10 Å. A second has the same distances. The host's other largest moves are Mg by 0.34 Å and Mg by 0.34 Å.", "nearest_atoms_Å": ["Cl -1.36 -1.36 0.00", "O 1.10 0.27 -0.40", "O 0.27 1.10 0.40", "Mg 0.96 -1.61 -0.01", "Mg -1.61 0.96 0.01", "Mg 2.94 0.69 -0.01", "Mg 0.69 2.94 0.02", "Mg 0.66 0.70 2.24", "Mg 0.70 0.67 -2.24", "Mg -1.43 -1.40 2.32", "Mg -1.40 -1.43 -2.32", "Mg -3.72 -1.42 0.00", "Mg -1.42 -3.72 0.00"]}, "Bader_charges_and_volumes_in_r²SCAN": "Cl -0.95 e and 18.8 Å³; O -0.90 e and 9.8 Å³; O -0.90 e and 9.8 Å³; the perfect host's Mg +1.74 e and 4.4 Å³; the perfect host's O -1.74 e and 14.1 Å³", "elastic_dipole_eV": {"r²SCAN": [28.7, 28.7, 29.3, 3.7, -3.7, -5.0], "HSE06": [28.3, 28.3, 28.9, 3.7, -3.7, -4.9], "PBEsol": [26.9, 26.9, 27.5, 3.3, -3.3, -4.6]}, "relaxation_volume_Å3": {"r²SCAN": 27.7, "HSE06": 27.4, "PBEsol": 27.6}, "relaxation_volume_with_the_Fermi_level_at_the_conduction_band_Å3": {"r²SCAN": 37.6, "HSE06": 37.7, "PBEsol": 37.4}}, "saddle": {"charge": 1, "net_spin_μB": 0, "structure_in_r²SCAN": {"point_group_within_0.1_Å": "mmm", "in_words": "One Cl lies between the sites, with 2 O at 1.83 Å, 2 Mg at 2.10 Å and 4 Mg at 2.63 Å. The host's other largest moves are Mg by 0.61 Å, Mg by 0.61 Å, O by 0.34 Å and O by 0.34 Å.", "nearest_atoms_Å": ["Cl 0.00 0.00 0.00", "O 0.00 1.29 1.29", "O 0.00 -1.29 -1.29", "Mg 0.00 -1.49 1.48", "Mg 0.00 1.49 -1.48", "Mg 2.14 1.08 1.08", "Mg -2.14 -1.08 -1.08", "Mg 2.14 -1.08 -1.07", "Mg -2.14 1.08 1.07"]}, "Bader_charges_and_volumes_in_r²SCAN": "Cl -0.10 e and 13.4 Å³", "elastic_dipole_eV": {"r²SCAN": [18.4, 33.0, 33.0, -6.2, 0.0, 0.0], "HSE06": [18.2, 32.1, 32.1, -6.2, 0.0, 0.0], "PBEsol": [17.2, 31.1, 31.1, -6.0, 0.0, 0.0]}, "relaxation_volume_Å3": {"r²SCAN": 27.0, "HSE06": 26.4, "PBEsol": 26.9}, "relaxation_volume_with_the_Fermi_level_at_the_conduction_band_Å3": {"r²SCAN": 36.8, "HSE06": 36.7, "PBEsol": 36.7}}, "hop": {"largest_moves_between_its_ends": "Cl by (0.7, 1.4, 1.4) Å, O by (-0.5, 0.5, 0.5) Å and O by (-0.5, 0.5, 0.5) Å", "barrier_eV": {"r²SCAN": 2.08, "HSE06": 2.21, "PBEsol": 1.68}, "migration_dipole_eV": {"r²SCAN": [-10.5, 4.1, 4.1, -6.2, 0.0, 0.0], "HSE06": [-10.3, 3.6, 3.6, -6.2, 0.0, 0.0], "PBEsol": [-10.0, 3.9, 3.9, -6.0, 0.0, 0.0]}, "migration_volume_Å3": {"r²SCAN": -0.7, "HSE06": -1.0, "PBEsol": -0.7}, "slopes_of_the_barrier": {"meV_per_%_of_biaxial_strain": {"(0 0 1), (0 1 0)": {"r²SCAN": 89, "HSE06": 90, "PBEsol": 85}, "(1 0 0)": {"r²SCAN": -147, "HSE06": -137, "PBEsol": -140}}, "meV_per_%_of_strain_under_uniaxial_stress": {"[1 1 0], [1 -1 0], [1 0 -1], [1 0 1]": {"r²SCAN": 43, "HSE06": 43, "PBEsol": 40}, "[0 1 1]": {"r²SCAN": -4, "HSE06": -1, "PBEsol": -2}, "[0 1 -1]": {"r²SCAN": -135, "HSE06": -130, "PBEsol": -129}}}, "classical_rates_with_an_assumed_prefactor_of_1e13_per_s": {"at_400_°C": {"log10_of_hops_per_s": {"r²SCAN": -2.6, "HSE06": -3.6, "PBEsol": 0.4}, "factor_at_1_GPa_of_pressure": {"r²SCAN": 1.1, "HSE06": 1.1, "PBEsol": 1.1}, "range_of_the_methods_in_decades": 4.0}}}, "agreement_of_the_methods": "Each of the defect's volumes and slopes has 3 methods. Of the 9 that aren't close to zero, they agree on every sign, and their range is a median 4% of the largest size.", "series_in_r²SCAN": {"hydrostatic_pressure": {"volume_change_%": [-1.5, 0.0, 1.5], "pressure_GPa": [2.58, 0.0, -2.42], "lowest_form": {"mean_distance_from_Cl_to_its_6_nearest_Mg_Å": [2.327, 2.34, 2.353]}, "saddle": {"mean_distance_from_Cl_to_its_2_nearest_O_Å": [1.817, 1.826, 1.833]}, "barrier_eV": [2.071, 2.083, 2.094]}, "biaxial_strain_on_(0 0 1)_unless_another_is_named": {"strain_%": [-2.0, -1.0, 0.0, 1.0, 2.0], "stress_GPa": [-7.88, -3.7, 0.0, 3.26, 6.12], "volume_change_per_unit_strain": 1.39, "lowest_form": {"plane": ["(0 0 1)", "(0 0 1)", null, "(0 1 0)", "(0 1 0)"], "mean_distance_from_Cl_to_its_6_nearest_Mg_Å": [2.316, 2.328, 2.34, 2.352, 2.365]}, "saddle": {"plane": ["(0 0 1)", "(0 0 1)", null, "(1 0 0)", "(1 0 0)"], "mean_distance_from_Cl_to_its_2_nearest_O_Å": [1.818, 1.821, 1.826, 1.84, 1.854]}, "barrier_eV": [1.802, 1.974, 2.083, 1.949, 1.826]}, "uniaxial_stress_along_[1 1 0]_unless_another_is_named": {"strain_%": [-1.0, 0.0, 1.0], "stress_GPa": [-3.4, 0.0, 3.19], "volume_change_per_unit_strain": 0.66, "lowest_form": {"direction": ["[1 1 0]", null, "[1 -1 0]"], "mean_distance_from_Cl_to_its_6_nearest_Mg_Å": [2.335, 2.34, 2.346]}, "saddle": {"direction": ["[1 1 0]", null, "[0 1 -1]"], "mean_distance_from_Cl_to_its_2_nearest_O_Å": [1.823, 1.826, 1.83]}, "barrier_eV": [2.09, 2.083, 1.999]}}, "run_times": ["r²SCAN relaxation and search for lower states of the perfect supercell, in the DFT code (160 atoms): 104 s on 8 vCPUs (AMD EPYC).", "r²SCAN relaxation and search for lower states, in the DFT code (161 atoms): 126 s on 8 vCPUs (AMD EPYC).", "r²SCAN relaxations and searches for lower states under strain of the perfect supercell, in the DFT code, 7 runs (160 atoms): 143 to 324 s each on 8 vCPUs (AMD EPYC).", "r²SCAN relaxations and searches for lower states under strain, in the DFT code (161 atoms): 2,630 s on 8 vCPUs (Intel Xeon).", "r²SCAN saddle search and search for lower states, in the DFT code (161 atoms): 1,083 s on 8 vCPUs (Intel Xeon).", "r²SCAN saddle searches and searches for lower states under strain, in the DFT code (161 atoms): 1,113 s on 8 vCPUs (AMD EPYC).", "HSE06 relaxation and search for lower states of the perfect supercell, in the DFT code (160 atoms): 27 s on one H100.", "HSE06 relaxation and search for lower states, in the DFT code (161 atoms): 23 s on one H200.", "HSE06 saddle search and search for lower states, in the DFT code (161 atoms): 23 s on one H200.", "PBEsol relaxation and search for lower states of the perfect supercell, in the DFT code (160 atoms): 60 s on 8 vCPUs (AMD EPYC).", "PBEsol relaxation and search for lower states, in the DFT code (161 atoms): 160 s on 8 vCPUs (Intel Xeon).", "PBEsol saddle search and search for lower states, in the DFT code (161 atoms): 146 s on 8 vCPUs (Intel Xeon)."]}